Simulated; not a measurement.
{"formula": "Mg12AgIn3", "space_group": "P4/mmm", "property": "relaxed structure and formation energy", "method": {"name": "r²SCAN", "program": "dft", "known_error": "On alloys and other crystals with few anions or none in our tests, it missed measured formation enthalpies by 0.05 eV per atom and volumes by 1.5% on average. Its competing phases and elements may have used any of our builds. Put on one zero, their energies agreed within 0.13 meV per atom in nine of ten, but about one magnetic run in fifty ended in another state."}, "notes": ["A learned potential took the relaxation's first steps, and DFT finished it. No distortion of lower symmetry was looked for, except any that an order of spins or orbitals brings, so the crystal may be unstable against one.", "The hull is built from a list of measured and predicted phases of these elements, in the same method. Most of those were relaxed by a learned potential and then loosely by DFT, which in a few left the potential's cell as it was.", "In our tests the cohesive energies of 22 transition metals missed by 0.4 eV per atom on average, and a compound carries its elements' errors in proportion.", "The states at the Fermi level are averaged over about 0.1 eV.", "A label such as Mg1 counts that element's sites, in the structure's order.", "The formation energy is relative to hcp Mg, fcc Ag and tetragonal In.", "Our list of phases has no other structure of this formula, so none was compared."], "structure": {"cell": {"a": 4.43, "c": 17.618}, "sites": [["Mg", "1a", 0, 0, 0], ["Mg", "1b", 0, 0, 0.5], ["Mg", "2g", 0, 0, 0.245], ["Mg", "4i", 0, 0.5, 0.1175], ["Mg", "4i", 0, 0.5, 0.3726], ["Ag", "1c", 0.5, 0.5, 0], ["In", "1d", 0.5, 0.5, 0.5], ["In", "2h", 0.5, 0.5, 0.2447]], "relaxed_in": "r²SCAN", "before_relaxation": {"source": "a calculated one from the Alexandria database", "space_group": "P4/mmm", "cell": {"a": 4.488, "c": 17.571}, "sites": [["Mg", "1a", 0, 0, 0], ["Mg", "1b", 0, 0, 0.5], ["Mg", "2g", 0, 0, 0.2436], ["Mg", "4i", 0, 0.5, 0.1156], ["Mg", "4i", 0, 0.5, 0.3719], ["Ag", "1c", 0.5, 0.5, 0], ["In", "1d", 0.5, 0.5, 0.5], ["In", "2h", 0.5, 0.5, 0.2436]]}}, "values": {"formation_energy_eV_per_atom": -0.1, "energy_above_hull_meV_per_atom": 16, "cohesive_energy_eV_per_atom": 2.01, "band_gap_eV": 0.0, "states_at_fermi_level_per_eV_per_atom": 0.36, "unenhanced_sommerfeld_coefficient_mJ_per_K2_per_mol_of_atoms": 0.84, "density_g_per_cm3": 3.57, "volume_Å3_per_atom": 21.61, "magnetic_order": "none", "dimensions_of_bonding": 3, "is_polar": false, "nearest_neighbours_Å": {"Mg–Ag": 3.03, "Mg–Mg": 3.03, "Mg–In": 3.13}, "neighbours": {"Mg1": "8 Mg at 3.03 Å and 4 Ag at 3.13 Å [cuboctahedron]", "Mg2, Mg3 and Mg5": "4 In at 3.13 to 3.16 Å and 8 Mg at 3.13 to 3.16 Å [cuboctahedron]", "Mg4": "8 Mg (2 at 3.03, 4 at 3.13 and 2 at 3.15 Å), 2 Ag at 3.03 Å and 2 In at 3.15 Å [cuboctahedron]", "Ag": "12 Mg (8 at 3.03 and 4 at 3.13 Å) [cuboctahedron]", "In1 and In2": "12 Mg at 3.13 to 3.16 Å [cuboctahedron]"}, "lowest_mixture_of_other_formulas": [{"formula": "Mg3In", "space_group": "Pm-3m", "share_of_atoms": 0.654, "formation_energy_eV_per_atom": -0.111, "structure_is_from": "the Materials Project"}, {"formula": "Mg26Ag7", "space_group": "Fm-3", "share_of_atoms": 0.238, "formation_energy_eV_per_atom": -0.117, "structure_is_from": "the Materials Project"}, {"formula": "Mg6AgIn2", "space_group": "P-62m", "share_of_atoms": 0.108, "formation_energy_eV_per_atom": -0.145, "structure_is_from": "Alexandria"}], "energy_above_that_mixture_meV_per_atom": 16}, "notes_on_the_results": {"notes": ["The relaxed crystal is itself among the listed phases, one from Alexandria.", "No moments survive from a start with parallel spins."]}, "run_times": {"relaxation_and_ground_state": ["The learned potential PET-MAD, first guess at the structure, which DFT may not use (16 atoms): 13 s on 4 vCPUs (AMD EPYC).", "r²SCAN single point, 3 runs (16 atoms): from 11 s (98 k-points, light settings) to 21 s (32 k-points, spin-polarised) on 4 vCPUs (AMD EPYC), summing to 49 s.", "r²SCAN single point (16 atoms, 676 k-points): 16 s on 16 vCPUs (AMD EPYC).", "r²SCAN relaxation, 2 runs (16 atoms): 14 s (144 k-points, 6 steps) and 38 s (676 k-points, 5 steps) on 16 vCPUs (AMD EPYC).", "r²SCAN single point with band energies (16 atoms, 243 k-points, bands at 100 k-points): 17 s on 16 vCPUs (AMD EPYC).", "Together these used 27 vCPU-minutes."]}}